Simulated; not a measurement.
{"material": "In₂Se₃-tet on GeS", "family": "stacked monolayers of unlike semiconductors", "design": {"first": "GeS", "second": "In2Se3-tet"}, "what": "The band offsets of one monolayer on another. The barrier for an electron is the second sheet's conduction edge less the first's, and for a hole the first's valence edge less the second's. Where a sheet's two faces are of different elements, the one named last faces the other sheet. A polar sheet's free structure may be given either way up. No sheet's stability was tested. Structures are Cartesian, in Å.", "method": "Each free sheet is relaxed in r²SCAN+rVV10 within its structure type, after a rough relaxation in PBEsol. Its band edges against the vacuum are HSE06's, with r²SCAN's shift by spin–orbit coupling. A slightly strained common cell, relaxed in r²SCAN+rVV10, adds the dipole that joining makes. It stands for a twisted or incommensurate stack, on which the spacing and binding depend. The sheets' mixing of states and screening of each other are left out, as are excitons, and an alloy is one ordered cell. All is in VASP, without spin polarisation.", "check_against_measurements": {"summary": "No barrier for electrons was scored against a measurement in this family. Five between dichalcogenides of Mo, W or Pt were missed by 0.07 eV on average (Baranowski 2017, Li 2021, Catanzaro 2023, Zhao 2024, Zhang 2025). The one that was found for another sheet, from MoS₂ into BN, is converted from two measurements for holes that disagree (Xing 2020, Huberich 2026), and the calculation is 1.3 eV under their mean. The barrier for holes failed its check, mostly through doubtful measurements that it missed by up to 2.8 eV, as from WSe₂ into SnS₂ (Zribi 2019). It was 0.4 to 0.5 eV too small into BN from three dichalcogenides (Ulstrup 2019, Sushko 2020, Magorrian 2022), and 0.4 too large from MoSe₂ into PbI₂ (Xiao 2020). From WS₂ into GaS it is 0.97 eV, against 0.58 for stoichiometric GaS and 0.92 for a sulphur-poor film (Lu 2021). The least change below is a guess from those misses. No binding energy was checked.", "properties": {"barrier for electrons": {"bar": "unchecked", "least_change_taken_as_resolved": "0.6 eV"}}, "failed": {"barrier for holes": "an error in a change of 1.12 eV, against a bar of 0.35 and 1.07 for predicting no change, mostly through three doubtful measurements among nine"}}, "caution": "Some of these results are doubtful; see the notes after them.", "first": {"name": "GeS", "formula": "GeS", "structure_type": "puckered, like black phosphorus", "edges_against_the_facing_vacuum_eV": {"r2SCAN": {"valence": -5.31, "conduction": -3.317}, "HSE06": {"valence": -5.547, "conduction": -3.118}, "HSE06_with_spin_orbit_shift": {"valence": -5.545, "conduction": -3.165}}, "edges_in_this_cell's_zone": ["Γ", "0.68 Å⁻¹ from Γ"], "gap_eV": 2.38, "least_direct_gap_eV": 2.438, "vacuum_rise_from_far_to_facing_side_eV": 0.0, "before_relaxing": {"symbols": ["Ge", "S", "Ge", "S"], "cell": [[3.7125, 0.0, 0.0], [0.0, 4.095, 0.0], [0.0, 0.0, 16.385]], "positions": [[0.0, 0.1638, 9.385], [1.85625, 1.8837, 9.385], [1.85625, 2.2113, 7.0], [0.0, -0.1638, 7.0]]}, "relaxed": {"symbols": ["Ge", "S", "Ge", "S"], "cell": [[3.533215, 0.0, 0.0], [0.0, 4.599905, 0.0], [0.0, 0.0, 16.607049]], "positions": [[3.533215, 0.345989, 9.607049], [1.766607, 1.953964, 9.303468], [1.766607, 2.645942, 7.0], [-0.0, 4.253916, 7.303581]]}}, "second": {"name": "In2Se3-tet", "formula": "In2Se3", "structure_type": "the polar α form, whose octahedral In is nearer the other sheet for oct, and whose tetrahedral In for tet", "edges_against_the_facing_vacuum_eV": {"r2SCAN": {"valence": -5.31, "conduction": -4.104}, "HSE06": {"valence": -5.556, "conduction": -3.999}, "HSE06_with_spin_orbit_shift": {"valence": -5.501, "conduction": -3.997}}, "edges_in_this_cell's_zone": ["Γ", "Γ"], "gap_eV": 1.504, "least_direct_gap_eV": 1.504, "vacuum_rise_from_far_to_facing_side_eV": -1.433, "before_relaxing": {"symbols": ["Se", "In", "Se", "In", "Se"], "cell": [[4.0348, 0.0, 0.0], [-2.0174, 3.494239, 0.0], [0.0, 0.0, 20.217328]], "positions": [[0.0, 0.0, 7.0], [0.0, 2.329493, 8.199109], [0.0, 2.329493, 10.819109], [2.0174, 1.164746, 12.018218], [0.0, 0.0, 13.217328]]}, "relaxed": {"symbols": ["Se", "In", "Se", "In", "Se"], "cell": [[4.032916, 0.0, 0.0], [-2.016458, 3.492607, 0.0], [0.0, 0.0, 20.744168]], "positions": [[0.0, 0.0, 7.0], [-0.0, 2.328405, 8.237844], [-0.0, 2.328405, 10.748834], [2.016458, 1.164202, 12.42927], [0.0, 0.0, 13.744168]]}}, "alignment": "type II, with electrons in In₂Se₃-tet and holes in GeS, 1.49 eV apart", "barriers_from_first_into_second_eV": {"electron": -0.894, "hole": 0.017}, "stack": {"principal_strains": [[0.0033, 0.0022], [-0.0022, -0.0033]], "spacing_A": 3.357, "rigid_binding_meV_per_A2": 14.9, "rise_of_second_sheet_by_the_dipole_eV": -0.061, "before_relaxing": {"symbols": ["Ge", "S", "Ge", "S", "Ge", "S", "Ge", "S", "Ge", "S", "Ge", "S", "Ge", "S", "Ge", "S", "Ge", "S", "Ge", "S", "Ge", "S", "Ge", "S", "Ge", "S", "Ge", "S", "Ge", "S", "Ge", "S", "Ge", "S", "Ge", "S", "Ge", "S", "Ge", "S", "Ge", "S", "Ge", "S", "Ge", "S", "Ge", "S", "Se", "In", "Se", "In", "Se", "Se", "In", "Se", "In", "Se", "Se", "In", "Se", "In", "Se", "Se", "In", "Se", "In", "Se", "Se", "In", "Se", "In", "Se", "Se", "In", "Se", "In", "Se", "Se", "In", "Se", "In", "Se", "Se", "In", "Se", "In", "Se", "Se", "In", "Se", "In", "Se", "Se", "In", "Se", "In", "Se", "Se", "In", "Se", "In", "Se", "Se", "In", "Se", "In", "Se", "Se", "In", "Se", "In", "Se", "Se", "In", "Se", "In", "Se"], "cell": [[10.634927, 0.0, 0.0], [-1e-06, 18.440425, 0.0], [0.0, 0.0, 27.050217]], "positions": [[3.544976, 0.346756, 9.607049], [1.772487, 1.958297, 9.303468], [1.772487, 2.65181, 7.0], [-0.0, 4.26335, 7.303581], [3.544975, 4.956862, 9.607049], [1.772487, 6.568404, 9.303468], [1.772487, 7.261916, 7.0], [-1e-06, 8.873456, 7.303581], [3.544975, 9.566969, 9.607049], [1.772487, 11.17851, 9.303468], [1.772487, 11.872022, 7.0], [-1e-06, 13.483562, 7.303581], [3.544975, 14.177075, 9.607049], [1.772486, 15.788616, 9.303468], [1.772486, 16.482128, 7.0], [-1e-06, 18.093668, 7.303581], [7.089951, 0.346756, 9.607049], [5.317463, 1.958297, 9.303468], [5.317463, 2.65181, 7.0], [3.544975, 4.26335, 7.303581], [7.089951, 4.956862, 9.607049], [5.317463, 6.568404, 9.303468], [5.317463, 7.261916, 7.0], [3.544975, 8.873456, 7.303581], [7.089951, 9.566969, 9.607049], [5.317462, 11.17851, 9.303468], [5.317462, 11.872022, 7.0], [3.544975, 13.483562, 7.303581], [7.089951, 14.177075, 9.607049], [5.317462, 15.788616, 9.303468], [5.317462, 16.482128, 7.0], [3.544975, 18.093668, 7.303581], [-0.0, 0.346756, 9.607049], [8.862439, 1.958297, 9.303468], [8.862439, 2.65181, 7.0], [7.089951, 4.26335, 7.303581], [-0.0, 4.956862, 9.607049], [8.862438, 6.568404, 9.303468], [8.862438, 7.261916, 7.0], [7.089951, 8.873456, 7.303581], [-1e-06, 9.566969, 9.607049], [8.862438, 11.17851, 9.303468], [8.862438, 11.872022, 7.0], [7.089951, 13.483562, 7.303581], [-1e-06, 14.177075, 9.607049], [8.862438, 15.788616, 9.303468], [8.862438, 16.482128, 7.0], [7.08995, 18.093668, 7.303581], [7.906376, 15.976078, 13.306049], [7.146738, 13.780789, 14.543893], [7.146738, 13.780789, 17.054883], [5.627463, 15.537021, 18.735319], [7.906376, 15.976078, 20.050217], [8.666013, 12.024559, 13.306049], [7.906376, 9.82927, 14.543893], [7.906376, 9.82927, 17.054883], [6.387101, 11.585501, 18.735319], [8.666013, 12.024559, 20.050217], [9.425651, 8.073039, 13.306049], [8.666014, 5.87775, 14.543893], [8.666014, 5.87775, 17.054883], [7.146738, 7.633982, 18.735319], [9.425651, 8.073039, 20.050217], [10.185289, 4.12152, 13.306049], [9.425652, 1.926231, 14.543893], [9.425652, 1.926231, 17.054883], [7.906376, 3.682462, 18.735319], [10.185289, 4.12152, 20.050217], [4.108187, 17.293252, 13.306049], [3.34855, 15.097963, 14.543893], [3.34855, 15.097963, 17.054883], [1.829274, 16.854194, 18.735319], [4.108187, 17.293252, 20.050217], [4.867825, 13.341732, 13.306049], [4.108187, 11.146443, 14.543893], [4.108187, 11.146443, 17.054883], [2.588912, 12.902675, 18.735319], [4.867825, 13.341732, 20.050217], [5.627463, 9.390212, 13.306049], [4.867825, 7.194923, 14.543893], [4.867825, 7.194923, 17.054883], [3.34855, 8.951155, 18.735319], [5.627463, 9.390212, 20.050217], [6.387101, 5.438693, 13.306049], [5.627463, 3.243404, 14.543893], [5.627463, 3.243404, 17.054883], [4.108188, 4.999635, 18.735319], [6.387101, 5.438693, 20.050217], [7.146739, 1.487173, 13.306049], [6.3871, 17.732309, 14.543893], [6.3871, 17.732309, 17.054883], [4.867826, 1.048116, 18.735319], [7.146739, 1.487173, 20.050217], [1.069637, 14.658905, 13.306049], [0.309999, 12.463616, 14.543893], [0.309999, 12.463616, 17.054883], [9.425651, 14.219848, 18.735319], [1.069637, 14.658905, 20.050217], [1.829275, 10.707386, 13.306049], [1.069637, 8.512097, 14.543893], [1.069637, 8.512097, 17.054883], [10.185289, 10.268328, 18.735319], [1.829275, 10.707386, 20.050217], [2.588913, 6.755866, 13.306049], [1.829275, 4.560577, 14.543893], [1.829275, 4.560577, 17.054883], [0.31, 6.316809, 18.735319], [2.588913, 6.755866, 20.050217], [3.34855, 2.804346, 13.306049], [2.588913, 0.609057, 14.543893], [2.588913, 0.609057, 17.054883], [1.069638, 2.365289, 18.735319], [3.34855, 2.804346, 20.050217], [0.31, 0.17, 13.306049], [10.185288, 16.415136, 14.543893], [10.185288, 16.415136, 17.054883], [8.666013, 18.171367, 18.735319], [0.31, 0.17, 20.050217]]}, "relaxed": {"symbols": ["Ge", "S", "Ge", "S", "Ge", "S", "Ge", "S", "Ge", "S", "Ge", "S", "Ge", "S", "Ge", "S", "Ge", "S", "Ge", "S", "Ge", "S", "Ge", "S", "Ge", "S", "Ge", "S", "Ge", "S", "Ge", "S", "Ge", "S", "Ge", "S", "Ge", "S", "Ge", "S", "Ge", "S", "Ge", "S", "Ge", "S", "Ge", "S", "Se", "In", "Se", "In", "Se", "Se", "In", "Se", "In", "Se", "Se", "In", "Se", "In", "Se", "Se", "In", "Se", "In", "Se", "Se", "In", "Se", "In", "Se", "Se", "In", "Se", "In", "Se", "Se", "In", "Se", "In", "Se", "Se", "In", "Se", "In", "Se", "Se", "In", "Se", "In", "Se", "Se", "In", "Se", "In", "Se", "Se", "In", "Se", "In", "Se", "Se", "In", "Se", "In", "Se", "Se", "In", "Se", "In", "Se", "Se", "In", "Se", "In", "Se"], "cell": [[10.634927, 0.0, 0.0], [-1e-06, 18.440425, 0.0], [0.0, 0.0, 26.759075]], "positions": [[3.530622, 0.371686, 9.640859], [1.751431, 1.967727, 9.335049], [1.778588, 2.660991, 7.020019], [10.628779, 4.261017, 7.2734], [3.535838, 4.982114, 9.65077], [1.770908, 6.587145, 9.304509], [1.779683, 7.283956, 7.00438], [10.633782, 8.877157, 7.332704], [3.529941, 9.580965, 9.650666], [1.77418, 11.198081, 9.307246], [1.778241, 11.88784, 7.0], [0.001352, 13.489016, 7.309411], [3.523073, 14.187852, 9.641179], [1.758077, 15.802309, 9.336216], [1.778952, 16.48584, 7.013747], [10.631769, 18.093331, 7.250176], [7.095338, 0.349451, 9.64087], [5.320307, 1.963605, 9.355024], [5.312092, 2.656908, 7.034578], [3.544051, 4.268, 7.348752], [7.105143, 4.932329, 9.615417], [5.327373, 6.564827, 9.360299], [5.31583, 7.265788, 7.043944], [3.551538, 8.883142, 7.345458], [7.109763, 9.569187, 9.638077], [5.320279, 11.172834, 9.369028], [5.318013, 11.879293, 7.050805], [3.547901, 13.490924, 7.335461], [7.101381, 14.196573, 9.653743], [5.312883, 15.785765, 9.362569], [5.314976, 16.490687, 7.04354], [3.543397, 18.098077, 7.338619], [10.628116, 0.316735, 9.563059], [8.864963, 1.962454, 9.339938], [8.850683, 2.651593, 7.017112], [7.084905, 4.269056, 7.302085], [0.010274, 4.961007, 9.573602], [8.861494, 6.569254, 9.332613], [8.858639, 7.276531, 7.022362], [7.086653, 8.878368, 7.332018], [0.009115, 9.590785, 9.636899], [8.867767, 11.18598, 9.310401], [8.858593, 11.890642, 7.003627], [7.08771, 13.487976, 7.349668], [10.624969, 14.175086, 9.622287], [8.867216, 15.801914, 9.318084], [8.849231, 16.488391, 7.000472], [7.086345, 18.098317, 7.329325], [7.90552, 15.970254, 12.973033], [7.152164, 13.775981, 14.234572], [7.148101, 13.778619, 16.749124], [5.628152, 15.530046, 18.435919], [7.906318, 15.973508, 19.755023], [8.665372, 12.022939, 12.972594], [7.911769, 9.82854, 14.227936], [7.903734, 9.824093, 16.741773], [6.387657, 11.582395, 18.438244], [8.667909, 12.018431, 19.754583], [9.422532, 8.06583, 12.971313], [8.667233, 5.884903, 14.240807], [8.660598, 5.87353, 16.753], [7.148311, 7.631246, 18.437552], [9.427151, 8.070055, 19.754289], [10.175964, 4.11242, 13.001748], [9.424614, 1.922345, 14.251344], [9.422874, 1.92028, 16.76167], [7.907503, 3.678321, 18.437705], [10.186638, 4.118461, 19.758054], [4.114264, 17.282412, 12.979961], [3.362845, 15.096833, 14.240628], [3.347856, 15.091778, 16.753016], [1.83239, 16.849581, 18.440073], [4.11138, 17.287992, 19.757357], [4.876265, 13.336492, 12.984142], [4.112227, 11.143853, 14.236608], [4.106425, 11.143466, 16.749132], [2.590782, 12.899121, 18.434763], [4.868299, 13.33616, 19.759075], [5.622934, 9.386867, 12.984229], [4.859911, 7.194685, 14.238808], [4.863852, 7.193179, 16.751941], [3.349559, 8.947909, 18.432575], [5.627393, 9.386858, 19.756633], [6.381188, 5.4446, 12.997517], [5.621403, 3.237971, 14.229702], [5.623973, 3.241121, 16.74286], [4.108437, 4.994897, 18.436265], [6.386967, 5.433441, 19.754883], [7.14989, 1.486851, 12.988115], [6.390105, 17.723482, 14.23011], [6.388179, 17.726896, 16.743336], [4.866912, 1.042229, 18.430522], [7.142518, 1.483753, 19.755052], [1.081033, 14.655047, 12.993333], [0.30801, 12.45346, 14.227727], [0.308118, 12.459407, 16.741564], [9.424956, 14.215181, 18.434351], [1.068519, 14.65287, 19.753627], [1.831682, 10.698065, 12.983605], [1.066678, 8.504022, 14.227222], [1.067702, 8.50242, 16.741479], [10.18505, 10.26336, 18.427898], [1.827424, 10.70274, 19.750672], [2.591071, 6.74885, 12.97287], [1.837297, 4.554067, 14.227289], [1.830466, 4.554225, 16.741695], [0.310316, 6.310863, 18.43444], [2.587912, 6.752685, 19.754069], [3.34883, 2.791294, 12.966398], [2.610721, 0.607725, 14.242959], [2.591797, 0.602348, 16.755464], [1.071246, 2.361778, 18.44041], [3.349963, 2.80044, 19.756751], [0.320622, 0.170057, 13.015861], [10.181773, 16.40259, 14.235082], [10.183115, 16.410365, 16.747605], [8.665651, 18.169662, 18.43624], [0.310052, 0.164596, 19.758178]]}}, "notes_on_the_results": {"warnings": ["One barrier is too near zero for this method to settle the type of alignment."]}, "run_times": ["r²SCAN+rVV10 relaxation of a free sheet in VASP, on 9×8 k-points (4 atoms): 2,018 s on 16 vCPUs (AMD EPYC).", "r²SCAN and HSE06 bands of a free sheet in VASP, on 14×10 k-points (4 atoms): 404 s on 16 vCPUs (AMD EPYC).", "r²SCAN bands of a free sheet with spin–orbit coupling in VASP, on 42×30 k-points (4 atoms): 2,866 s on 16 vCPUs (AMD EPYC).", "r²SCAN+rVV10 relaxation of a free sheet in VASP, on 8×8 k-points (5 atoms): 721 s on 16 vCPUs (AMD EPYC).", "r²SCAN and HSE06 bands of a free sheet in VASP, on 12×12 k-points (5 atoms): 525 s on 16 vCPUs (Intel Xeon).", "r²SCAN bands of a free sheet with spin–orbit coupling in VASP, on 24×24 k-points (5 atoms): 746 s on 16 vCPUs (AMD EPYC).", "r²SCAN+rVV10 search for the stack's spacing in VASP, on 2×2 k-points (118 atoms): 15,496 s on 60 vCPUs (Intel Xeon).", "r²SCAN+rVV10 relaxation of the stack in VASP, on 2×2 k-points, 3 runs (118 atoms): 2,832 to 4,863 s each on 60 vCPUs (AMD EPYC, Intel Xeon).", "r²SCAN+rVV10 energy and dipole of the stack in VASP, on 2×2 k-points (118 atoms): 1,862 s on 60 vCPUs (AMD EPYC).", "r²SCAN+rVV10 energy and dipole of the stack's lower sheet in VASP, on 2×2 k-points (48 atoms): 596 s on 60 vCPUs (Intel Xeon).", "r²SCAN+rVV10 energy and dipole of the stack's upper sheet in VASP, on 2×2 k-points (70 atoms): 961 s on 60 vCPUs (Intel Xeon)."]}